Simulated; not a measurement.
{"defect": "Al in place of Ti", "place": "in the electrode's outer plane at interface 1", "stack": "monoclinic HfO₂(010) between TiN(001) electrodes", "series": ["The electrode's outermost Ti site at interface 1, in a stack of monoclinic HfO₂(010) between TiN(001) electrodes, by what takes it", "Al in place of Ti, in a stack of monoclinic HfO₂(010) between TiN(001) electrodes, by its depth"], "model": "The clean cell has 288 atoms and an area of 107 Å², with sides of 10.6 and 10.7 Å. It repeats the electrode and the oxide with no vacuum, so it's a shorted capacitor with two interfaces, whose outer planes of metal are 21.5 Å apart. The electrode is 5 atomic planes of rock-salt TiN(001). It's strained by +2.5% and −3.0% in the plane, to fit the oxide, which has r²SCAN's lattice. The oxide has its exact formula, with no further oxygen for the electrode. From interface 1 to 2, its planes of 8 cations have 12, 12, 16, 16, 16, 16, 13 and 11 O atoms before, between and after them. The electrode has drawn O outwards, so that the oxide's outer layers are rebuilt and have O vacancies of their own. The learned potential PET-MAD annealed its faces from 2200 K, with springs that kept the electrode whole and the layers from mixing. r²SCAN took the lowest of 3 such stacks, tried 14 local disturbances on it (none of the last round lowered it by over 0.06 eV), and relaxed its atoms and period. It is one model, and a real interface has many structures. ", "method": "Plane-wave PAW DFT, with waves that fade out about a cutoff of 510 eV and end at 561, a shifted 2×2×1 k-mesh and 0.2 eV of Gaussian smearing, extrapolated to none. The meta-GGA r²SCAN relaxed all the atoms. The screened hybrid HSE06, the meta-GGA LAK and the GGA PBEsol are single points on its structures. Each functional's last run had a search for lower electronic states, and a free spin unless a note says otherwise. A hybrid gives the oxide the widest gap of these, and is the least suited to the metal. The learned potential PET-MAD relaxed 11 starts at this site. r²SCAN relaxed 2 of the resulting forms. Before r²SCAN's lowest form was chosen, another learned potential relaxed 64 distortions of the best so far, which gave no new form to try. The lattice is the clean stack's. Every formation energy includes r²SCAN's step to a 4×4×1 mesh, which is −0.04 eV. The oxide's band edges are its bulk's in the same functional, lined up by the potential at its inner atoms. The cell is neutral, so any charge on the defect comes from the electrodes, whose Fermi level sets it. Every value is for this cell's 9.4 × 10¹³ defects per cm², with no correction to a lone defect. Inside the oxide that density favours smaller charges, lowers a positive defect's levels and raises a negative one's. No value has vibrations or temperature.", "known_errors": "Against 10 measured barriers for electrons, in stacks with stoichiometric interfaces, HSE06 was 1.34 eV off on average (42% of their size), mostly too low. That failed our check, as it did no better between like cases than predicting no change. Against 8 measured barriers for electrons, in stacks with oxidised interfaces, HSE06 was 0.80 eV off on average (25% of their size), mostly too low. That failed our check, as it did no better between like cases than predicting no change. A defect's shift of the barrier had the measured sign in 9 of 9 cases in HSE06, as a median over sites, though 7 of those medians were under 0.1 eV. No formation energy or size of a shift was checked. Where this model's barriers differ from a real gate's, a defect inside the oxide can take another charge there, and its energy differs by about its charge times that. In r²SCAN, doubling the cell's area (at one k-point) lowered the formation energies of charged defects inside the oxide by 0.07 to 0.21 eV in HfO₂ (four cases, averaging 3.5% of their mean size) and by 0.4 to 0.5 eV in SiO₂ (three, 23%). It moved two in amorphous Al₂O₃ by −0.1 and +0.7 eV, the second of which had rebuilt the small cell's glass, and two at an interface by up to 0.06 eV. A harder search, from other random starts, agreed within 0.02 eV in 22 of 23 sampled cases, and lowered one O vacancy in a glass by 1.4 eV (23%). Both used only PET-MAD. Further starts from another learned potential lowered 5 of 50 cases by over 0.1 eV, by a median of 0.4 eV (19%) and up to 4.8, and the method says whether this case had those. No search annealed, so a lower form can still be missed, above all in a glass.", "notes": ["The clean oxide has filled states of its own in its gap, 0.6 eV under the Fermi level in r²SCAN."], "conventions": "A formation energy exchanges atoms with fcc Al and hcp Ti. A solid element has its r²SCAN structure and no spin, and a hybrid's energy for a metal is a doubtful zero. Edges and peaks count from the Fermi level, and the near atoms' places from the defect, with z rising through the oxide from interface 1 to 2. The barrier runs from the Fermi level to the oxide's conduction edge. The bands' shift fades towards a far electrode because the two are shorted. The barrier's shift follows that of the bands back to the nearer interface, and a positive one raises the electrode's effective work function.", "the_site_in_the_clean_stack_in_r²SCAN": [{"atom": "Ti113", "bonds_angstrom": ["O 2.05", "N 2.07", "N 2.08", "N 2.14", "N 2.15", "N 2.23"], "bader_charge": 1.97}], "formation_energy_eV": {"HSE06": 1.55, "LAK": 1.46, "r²SCAN": 1.47, "PBEsol": 1.6}, "shift_of_that_barrier_eV": {"HSE06": -0.01, "LAK": -0.01, "r²SCAN": -0.01, "PBEsol": -0.01}, "agreement_of_the_functionals": {"formation_energy": "the same sign in all, with a spread of 0.14 eV, or 9% of its mean size", "shift_of_the_barrier": "within 0.02 eV of zero in all, with a spread of 0.00 eV"}, "relaxed_structure": {"r²SCAN": {"bonds_angstrom": {"Al289": {"O123": 1.84, "N109": 2.03, "N102": 2.04, "N108": 2.08, "N101": 2.12}}, "largest_move_of_a_host_atom_angstrom": {"within 5 Å": 0.08, "beyond": 0.04}, "near_atoms_angstrom": {"Al289": [0.0, 0.0, 0.0], "O123": [-0.31, 0.21, 1.8], "N109": [-0.24, -1.97, -0.39], "N102": [-1.96, 0.43, -0.37], "N108": [2.02, -0.33, -0.38], "N101": [0.35, 2.07, -0.27], "N81": [0.06, 0.07, -2.52], "Ti114": [-2.33, -1.6, -0.46], "Ti112": [2.35, 1.64, -0.43], "Ti120": [1.83, -2.32, -0.43], "Ti105": [-1.67, 2.56, -0.44], "Ti94": [-0.24, -1.99, -2.51], "Ti87": [-1.97, 0.46, -2.5], "Hf129": [0.15, 2.13, 2.43], "Ti93": [2.08, -0.34, -2.5], "Ti86": [0.37, 2.12, -2.49], "O128": [-2.37, -1.78, 1.61]}}}, "other_minima_without_the_electronic_search": {"r²SCAN": [{"eV_higher": 0.92, "bonded_to": "two N, two O and one Ti"}]}, "electrons": {"HSE06": {"oxide_edges_nearest_the_defect_in_the_clean_stack_eV": {"valence": -4.67}, "bader_charges": {"Al289": 2.53, "O123": -1.49, "N109": -1.89, "N102": -1.9, "N108": -1.85, "N101": -1.92}, "their_changes_from_the_clean_stack": {"O123": -0.14, "N109": -0.13, "N102": -0.12, "N108": -0.11, "N101": -0.09}, "spin_on_the_near_atoms_muB": 0.0, "shift_of_the_oxide's_bands_eV_by_distance_from_that_interface": {"5 Å": -0.01, "8 Å": 0.0, "11 Å": 0.0, "14 Å": 0.01, "17 Å": 0.01}}, "LAK": {"oxide_edges_nearest_the_defect_in_the_clean_stack_eV": {"valence": -3.98}, "bader_charges": {"Al289": 2.55, "O123": -1.49, "N109": -1.91, "N102": -1.92, "N108": -1.87, "N101": -1.93}, "their_changes_from_the_clean_stack": {"O123": -0.15, "N109": -0.13, "N102": -0.12, "N108": -0.11, "N101": -0.09}, "spin_on_the_near_atoms_muB": 0.0, "shift_of_the_oxide's_bands_eV_by_distance_from_that_interface": {"5 Å": -0.01, "8 Å": 0.0, "11 Å": 0.0, "14 Å": 0.01, "17 Å": 0.01}}, "r²SCAN": {"oxide_edges_nearest_the_defect_in_the_clean_stack_eV": {"valence": -3.81}, "bader_charges": {"Al289": 2.54, "O123": -1.47, "N109": -1.85, "N102": -1.87, "N108": -1.82, "N101": -1.88}, "their_changes_from_the_clean_stack": {"O123": -0.15, "N109": -0.14, "N102": -0.13, "N108": -0.12, "N101": -0.1}, "spin_on_the_near_atoms_muB": 0.0, "shift_of_the_oxide's_bands_eV_by_distance_from_that_interface": {"5 Å": -0.01, "8 Å": 0.0, "11 Å": 0.0, "14 Å": 0.01, "17 Å": 0.01}}, "PBEsol": {"oxide_edges_nearest_the_defect_in_the_clean_stack_eV": {"valence": -3.33}, "bader_charges": {"Al289": 2.48, "O123": -1.42, "N109": -1.76, "N102": -1.78, "N108": -1.72, "N101": -1.79}, "their_changes_from_the_clean_stack": {"O123": -0.16, "N109": -0.15, "N102": -0.13, "N108": -0.12, "N101": -0.11}, "spin_on_the_near_atoms_muB": 0.0, "shift_of_the_oxide's_bands_eV_by_distance_from_that_interface": {"5 Å": -0.01, "8 Å": 0.0, "11 Å": 0.0, "14 Å": 0.01, "17 Å": 0.01}}}, "run_times": ["search of the defect's forms with the learned potential PET-MAD (288 atoms): 247 s on 16 vCPUs (AMD EPYC).", "relaxation with r²SCAN, 3 runs (288 atoms): 193 to 414 s each on 16 vCPUs (AMD EPYC).", "single point with r²SCAN, 4 runs (288 atoms): 346 to 1,075 s each on 32 vCPUs (AMD EPYC).", "relaxations with a learned potential, and not DFT (288 atoms): 8 s on one shared H100.", "single point with HSE06, 2 runs (288 atoms): 215 to 259 s each on one H200.", "single point with LAK, 2 runs (288 atoms): 1,003 to 1,045 s each on 32 vCPUs (AMD EPYC, Intel Xeon).", "single point with PBEsol, 2 runs (288 atoms): 452 to 884 s each on 32 vCPUs (AMD EPYC)."]}